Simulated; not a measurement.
{"formula": "Zr2(PO4)3", "space_group": "Pbcn", "property": "electric field gradients and quadrupole couplings", "method": {"name": "r²SCAN", "program": "dft", "known_error": "In our tests on 74 crystals, none a known magnet or with a U, 83 quadrupole couplings lay typically 10% from the measured ones, but small ones can be far off, and in four salts with nearly degenerate d orbitals Fe's Mössbauer splittings were mostly 1.6 to 3 times too large."}, "notes": ["The gradients are for atoms at rest. Vzz is the tensor's principal value of largest size. A coupling is the size of eQVzz/h, for the isotope's tabulated quadrupole moment Q (Stone, IAEA, INDC(NDS)-0833, 2021). A site's number counts its element's sites in the structure's order.", "The gradients are those of the magnetic state, whose order, uneven filling of the orbitals or slight distortion can give a site a gradient or an asymmetry that the structure's symmetry forbids. Where it makes a site's atoms differ, the largest is given. An NQR line leaves out the hyperfine field of that order, which would split it.", "The remaining notes are on the crystal's structure and ground state.", "r²SCAN can give a metal moments that are too large, or that the real one lacks, and can choose the wrong order."], "caution": "Some of these results are doubtful; see the notes after them.", "structure": {"cell": {"a": 12.614, "b": 8.994, "c": 9.044}, "sites": [["Zr", "8d", 0.1184, 0.25, 0.0331], ["P", "4c", 0, 0.5316, 0.25], ["P", "8d", 0.1434, 0.1116, 0.3914], ["O", "8d", 0.0361, 0.1739, 0.4386], ["O", "8d", 0.0658, 0.3702, 0.8522], ["O", "8d", 0.0751, 0.434, 0.1591], ["O", "8d", 0.1431, 0.0573, 0.9129], ["O", "8d", 0.163, 0.1473, 0.2284], ["O", "8d", 0.2307, 0.1795, 0.4873]], "relaxed_in": "r²SCAN", "starting_structure": "a calculated one from the Materials Project"}, "values": {"sites": {"Zr": {"Vzz_1e21_V_per_m2": 2.69, "asymmetry": 0.63, "isotope": "91Zr", "quadrupole_coupling_size_MHz": 11.5, "highest_NQR_line_MHz": 3.22}, "P1": {"Vzz_1e21_V_per_m2": 0.48, "asymmetry": 0.04}, "P2": {"Vzz_1e21_V_per_m2": 0.58, "asymmetry": 0.44}, "O1": {"Vzz_1e21_V_per_m2": 8.2, "asymmetry": 0.42, "Vzz_axis": "towards a neighbouring P", "isotope": "17O", "quadrupole_coupling_size_MHz": 5.07, "highest_NQR_line_MHz": 1.47}, "O2": {"Vzz_1e21_V_per_m2": 8.05, "asymmetry": 0.24, "Vzz_axis": "towards a neighbouring P", "isotope": "17O", "quadrupole_coupling_size_MHz": 4.99, "highest_NQR_line_MHz": 1.48}, "O3": {"Vzz_1e21_V_per_m2": 7.94, "asymmetry": 0.11, "Vzz_axis": "towards a neighbouring P", "isotope": "17O", "quadrupole_coupling_size_MHz": 4.91, "highest_NQR_line_MHz": 1.47}, "O4": {"Vzz_1e21_V_per_m2": 7.84, "asymmetry": 0.36, "Vzz_axis": "towards a neighbouring P", "isotope": "17O", "quadrupole_coupling_size_MHz": 4.85, "highest_NQR_line_MHz": 1.42}, "O5": {"Vzz_1e21_V_per_m2": 8.44, "asymmetry": 0.27, "Vzz_axis": "towards a neighbouring P", "isotope": "17O", "quadrupole_coupling_size_MHz": 5.22, "highest_NQR_line_MHz": 1.55}, "O6": {"Vzz_1e21_V_per_m2": 8.55, "asymmetry": 0.17, "Vzz_axis": "towards a neighbouring P", "isotope": "17O", "quadrupole_coupling_size_MHz": 5.29, "highest_NQR_line_MHz": 1.58}}}, "ground_state": {"method": "r²SCAN", "program": "dft", "energy_above_hull_meV_per_atom": 62, "magnetic_order": "ferromagnetic", "kind_of_order_is_decided_in_this_method": false}, "notes_on_the_results": {"notes": ["By Löwdin's projections, O1's p orbital along the axis of Vzz holds 1.56 electrons, and the two across it 1.75 each on average; O5's p orbital along the axis of Vzz holds 1.55 electrons, and the two across it 1.75 each on average; O6's p orbital along the axis of Vzz holds 1.55 electrons, and the two across it 1.76 each on average. These counts move charge from anions to cations, so they compare only between sites with like neighbours, and to about 0.03 electron. In our tests such counts followed large changes of a gradient, but not always those of about 10%.", "At Zr, P1 and P2, a coarser mesh of k-points may change the gradient by up to a quarter, or by 0.04 × 10²¹ V/m² where it is small.", "The remaining notes are on the crystal's structure and ground state.", "The crystal's relaxation began in space group P2_1/c with 68 atoms in the primitive cell, and ended within 0.03 Å of the higher symmetry of space group Pbcn.", "The magnetic order is undecided, since the lowest states are too close to rank with confidence.", "The ground state's Fermi level lies about 0.2 eV below a gap of about 5.1 eV, with 4 holes between them for every 68 atoms. The crystal's carriers and moments are those of holes in its anions' p bands. A functional without exact exchange spreads such holes too far, and so can a hybrid on the same symmetric structure. A real crystal would probably trap them, on single anions or in bonds between two, and not be a magnetic metal."]}, "run_times": {"this_property": ["r²SCAN single point with electric field gradients, 2 runs (68 atoms, spin-polarised): 3.5 min (60 k-points) and 5.9 min (96 k-points) on 16 vCPUs (AMD EPYC).", "r²SCAN single point (68 atoms, 96 k-points, spin-polarised): 6.9 min on 16 vCPUs (AMD EPYC).", "Together these used 4.3 vCPU-hours."]}}